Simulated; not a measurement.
{"step": "cyclo[CH(CH3)CH2CH2CH2CH2]* → cyclo[C(CH3)CH2CH2CH2CH2]* + H*", "face": "HfN(100)", "about": "Part of a network of reactions for the thermal atomic layer deposition of HfN on itself. The slab was cut from the crystal at rev-vdW-DF2's lattice (a = 4.529 Å), and is 6.9 Å thick, with its lowest 50% of atoms held and Hf and N outermost. In rev-vdW-DF2 it had the lowest surface energy of 6 endings with the film's own formula, of 6 low-index faces that aren't polar, each in its smallest cell. In rev-vdW-DF2's tests of this slab with Cl, CO and an adatom, a finer k-mesh than the energies' moved an energy of adsorption by up to 0.02 eV (1.1%), a wider cell (where the site was the same) by 0.01 eV (0.6%), and more held layers by 0.07 eV (3.0%), where the percentages are of those energies' mean size. Its low work function can bring the program's warning of density in the vacuum, but 7.5 Å more vacuum moved the energies of NH₃, NH₂ and Br by at most 0.001 eV (0.1% of their binding). Vibrations are taken on a rigid slab, so by the reduced mass the stretch of a bond to one of its N, other than H's, can be a quarter or more too low.", "method": "Plane-wave PAW DFT in our DFT code. rev-vdW-DF2 made the structures and vibrations, from starts that learned potentials proposed, and r²SCAN+rVV10, optB88-vdW and RPBE are single points on those structures. optB88-vdW is close kin to rev-vdW-DF2, so their agreement shows little, and RPBE has no dispersion, so it binds large fragments too weakly. A star marks what is adsorbed. Each fragment is alone in its cell on a clean face, where a film that grows is crowded and rough. Energies are electronic, with no zero-point energy unless they say so. The slab is Hf40N40, with its lowest 40 atoms held, in a cell of 1.03 nm² by 25 Å, with a dipole correction. Its k-mesh is 2×2 shifted for structures and 3×3 for energies, which are extrapolated from a Gaussian smearing of 0.2 eV. Each energy had a search for lower electronic states. rev-vdW-DF2's also tested for a magnet, and the other methods have spin only where it found one. Wavenumbers are with the slab held still, so by the reduced mass the stretch of a bond to one of its atoms is too low, by up to about half where that atom is much the lighter. Reactants and products are each at their lowest found, and apart, from runs that aren't among those timed here. Free molecules and solids were relaxed in rev-vdW-DF2 too, in cells and meshes of their own, and each method has one cutoff for them and the slab. Atoms count as bonded within 1.22 times the sum of their covalent radii plus 0.1 Å, and hollows of different stacking aren't told apart.", "search": "The learned potential PET-MAD began 18 scans and 40 guesses with the bonds half made, and refined the lowest, which it also tried at 24 other places. Another learned potential climbed from 32 copies of the lowest tops. DFT tried 4 of the lowest paths, and a lower one may exist. Moves between sites and conformers are taken to be faster than the step. One calculator jumped between all these structures, which is the likely cause of any warning on its trajectory's energy.", "known_errors": ["Against 15 barriers of small molecules on Ru, Rh, Ir and NiAl, derived from measurements (three are those of functionals that match molecular beams, one of them RPBE), the mean absolute error was 0.41 eV (46% of the mean size) in rev-vdW-DF2, 0.50 (55%) in r²SCAN+rVV10, 0.35 (39%) in optB88-vdW and 0.16 (18%) in RPBE. On average rev-vdW-DF2 put the 7 from the gas 0.56 eV (77%) too low, the 5 splittings on the surface 0.29 eV (31%) too low and the 3 recombinations 0.28 eV (22%) too high. In rev-vdW-DF2, 29 differences between them of over 0.2 eV (0.87 on average) were 58% off, and 86% had the right sign. So rev-vdW-DF2 missed our pass mark (0.2 eV and 25%, with differences under 50% off and 85% right in sign). RPBE met it. Trends between faces are barely tested. No measured case had a halogen, a precursor or a large ligand, or was on Mo or a silicide.", "A random 162 steps were searched again on PET-MAD alone, about three times as hard and from another seed. In rev-vdW-DF2 its top was over 0.1 eV lower (about 14% of a typical barrier) in 24, and that much higher in 11. Only 10 of the lower ones were converged saddles that lead to the products, and those were at most 0.5 eV lower.", "As a test of the program alone, VASP made r²SCAN+rVV10 single points on the same structures for 1099 steps of smaller fragments without spin. Its barriers differed from our DFT code's by a mean 0.004 eV (0.6% of their mean size), and by at most 0.03."], "outcome": "The top is a saddle that was converged on DFT's forces, with a negative curvature along its mode. DFT relaxations from its two sides gave the structures before and after it. Those could stop at 0.05 eV/Å, so either may be a shelf and no true minimum.", "top_above_the_reactants_eV": {"rev-vdW-DF2": 1.49, "r²SCAN+rVV10": 1.44, "optB88-vdW": 1.57, "RPBE": 1.96, "range": "0.52 eV, 32% of their mean size (0.13 eV without RPBE)"}, "top_above_the_free_molecule_eV": {"rev-vdW-DF2": 0.92, "r²SCAN+rVV10": 0.74, "optB88-vdW": 0.86, "RPBE": 2.26, "range": "1.52 eV, 127% of their mean size (0.18 eV without RPBE)", "signs": "agree"}, "reaction_energy_eV": {"rev-vdW-DF2": -0.16, "r²SCAN+rVV10": -0.52, "optB88-vdW": -0.31, "RPBE": 0.09, "range": "0.61 eV, 226% of their mean size (0.36 eV without RPBE)", "signs": "differ, but only by RPBE's"}, "rates": {"about": "By transition-state theory, at kT/h over the highest in free energy of the top and the two sides, with no tunnelling, diffusion or count of equivalent paths. Where two fragments meet, a constant is per site, and is to be multiplied by both coverages. The adsorbate's atoms vibrate harmonically on a rigid slab, with imaginary modes and those under 50 cm⁻¹ raised to that, which understates the entropy of what is loosely bound.", "°C": [200, 300, 400], "forward": {"rev-vdW-DF2_zero_point_change_to_the_top_eV": -0.16, "rev-vdW-DF2_prefactor_over_the_top_at_300_°C_per_s": "4.8e+11", "log10_rate_constant_per_s": {"rev-vdW-DF2": [-2.5, 0.0, 1.8], "r²SCAN+rVV10": [-1.9, 0.5, 2.2], "optB88-vdW": [-3.4, -0.7, 1.2], "RPBE": [-7.5, -4.1, -1.8], "range": [5.6, 4.6, 4.0], "range_without_RPBE": [1.5, 1.2, 1.0]}}, "backward": {"rev-vdW-DF2_zero_point_change_to_the_top_eV": 0.04, "rev-vdW-DF2_prefactor_over_the_top_at_300_°C_per_s": "1.3e+13", "log10_rate_constant_per_s": {"rev-vdW-DF2": [-4.9, -1.8, 0.4], "r²SCAN+rVV10": [-8.1, -4.4, -1.8], "optB88-vdW": [-7.4, -3.8, -1.3], "RPBE": [-7.3, -3.7, -1.2], "range": [3.2, 2.6, 2.2], "range_without_RPBE": [3.2, 2.6, 2.2]}}, "from_the_gas": {"about": "Of an ideal gas that is trapped at every collision, and then either leaves or takes this step, on 15 sites a nm².", "collisions_per_site_and_s_at_10_Pa": [8800.0, 8000.0, 7400.0], "log10_chance_per_collision": {"rev-vdW-DF2": [-13.1, -11.6, -10.4], "r²SCAN+rVV10": [-11.1, -9.9, -9.0], "optB88-vdW": [-12.4, -11.0, -9.9], "RPBE": [-27.3, -23.3, -20.4], "range": [16.2, 13.4, 11.4], "range_without_RPBE": [2.0, 1.7, 1.4]}}}, "in_rev-vdW-DF2": {"apart": {"cyclo[CH(CH3)CH2CH2CH2CH2]*": "H to 1 Hf", "cyclo[C(CH3)CH2CH2CH2CH2]*": "C to 1 Hf", "H*": "H to 1 Hf"}, "along_the_path": {"before": {"eV_against_the_top_on_the_structures_mesh": -1.45, "parting_C5–H6_Å": 1.12, "bonded": "H to 1 Hf"}, "top": {"eV_against_the_top_on_the_structures_mesh": 0.0, "parting_C5–H6_Å": 1.55, "bonded": "C to 1 Hf; H to 1 Hf and 1 N"}, "after": {"eV_against_the_top_on_the_structures_mesh": -0.22, "parting_C5–H6_Å": 2.23, "bonded": "C to 1 Hf; H to 1 N"}}, "at_the_top": {"bonds_to_the_slab_Å": {"C5–Hf(s)": [2.63], "H6–N(s)": [1.25], "H6–Hf(s)": [2.04]}, "own_bonds_Å": {"C1–C5": 1.53, "C5–C7": 1.54, "C7–C10": 1.55, "C10–C13": 1.54, "C5–C16": 1.55, "C13–C16": 1.53}, "bader_charge_e": -0.3, "bader_charges_e": {"C1": -0.02, "C5": -0.3, "C7": 0.03, "C10": 0.04, "C13": 0.04, "C16": 0.02}, "work_function_eV": {"clean": 2.87, "with_it": 2.71}, "d_band_centre_of_the_bonded_atoms_when_clean_eV": 1.44, "largest_move_of_a_slab_atom_Å": 0.1, "wavenumbers_cm-1": "1034i 50 55 77 92 155 192 195 235 262 351 434 549 613 723 773 822 872 885 900 972 997 1005 1016 1066 1081 1121 1141 1149 1172 1214 1236 1256 1279 1291 1327 1401 1421 1424 1435 1440 1451 1635 2723 2826 2839 2848 2882 2897 2905 2907 2918 2975 2991", "structure_Å": "C1 0.00 0.00 2.80; H2 -1.04 0.00 2.40; H3 0.52 0.91 2.44; H4 -0.08 0.11 3.90; C5 0.74 -1.29 2.40; H6 1.15 -0.63 1.07; C7 2.16 -1.35 3.01; H8 2.94 -0.93 2.33; H9 2.23 -0.70 3.91; C10 2.45 -2.82 3.38; H11 3.24 -3.25 2.74; H12 2.80 -2.89 4.42; C13 1.12 -3.59 3.20; H14 1.16 -4.20 2.27; H15 0.91 -4.29 4.01; C16 0.05 -2.51 3.06; H17 -0.29 -2.21 4.08; H18 -0.86 -2.86 2.54; Hf(s) 0.39 -2.13 -0.07; N(s) 1.46 -0.02 0.02"}}, "notes": ["In RPBE the reactant lies above the free molecule at this structure, so that method's rates here mean little.", "No barrier was sought between the gas and its adsorbed state."], "run_times": ["a search for a fragment's poses with the learned potential PET-MAD (98 atoms): 605 s on 16 vCPUs (Intel Xeon).", "a search for a step's saddles with the learned potential PET-MAD (98 atoms): 1,740 s on 16 vCPUs (Intel Xeon).", "rev-vdW-DF2 search for a saddle and its ends in our DFT code, with the learned potential PET-MAD choosing the steps, 2 runs (98 atoms): 1,995 to 2,076 s each on 16 vCPUs (AMD EPYC, Intel Xeon).", "rev-vdW-DF2 relaxation of a slab in our DFT code (80 atoms): 41 s on 16 vCPUs (AMD EPYC).", "rev-vdW-DF2 single point on a slab in our DFT code, with a search for lower electronic states, 3 runs (80 to 98 atoms): 50 to 641 s each on 16 vCPUs (AMD EPYC, Intel Xeon).", "r²SCAN+rVV10 single point on a slab in our DFT code, with a search for lower electronic states, 2 runs (80 to 98 atoms): 185 to 231 s each on 16 vCPUs (AMD EPYC).", "optB88-vdW single point on a slab in our DFT code, with a search for lower electronic states, 2 runs (80 to 98 atoms): 68 to 158 s each on 16 vCPUs (AMD EPYC, Intel Xeon).", "RPBE single point on a slab in our DFT code, with a search for lower electronic states, 2 runs (80 to 98 atoms): 60 to 97 s each on 16 vCPUs (AMD EPYC).", "searches for saddles and their ends with a learned potential, and not DFT (98 atoms): 25 s on one shared H100.", "rev-vdW-DF2 force constants of an adsorbate by finite differences in our DFT code, 3 runs (98 atoms): 665 to 2,281 s each on 16 vCPUs (AMD EPYC, Intel Xeon)."]}